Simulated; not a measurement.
{"film": "amorphous In–Ga–Zn oxide (In:Ga:Zn = 1:4:1)", "defect": "an oxygen vacancy", "method": "Plane-wave PAW DFT in VASP 6.6.1, with the potentials In_d, Ga_d_GW, Zn, O and H, at 450 eV, in a periodic amorphous cell of about 72 metal atoms, made self-consistent at the one k-point (¼, ¼, ¼). Each run begins with a rough one in PBEsol, which in a charged cell gives a BRMIX warning, as it starts from neutral atoms. Every run is a single point at a structure that r²SCAN relaxed in our DFT code, in a cell that a learned potential had quenched. A defect's structure is a minimum from a search about one site. It needn't be the lowest there, nor its charge the stable one. The cell has one defect for about 100 O, and a uniform background cancels any charge. Its O are matched to the perfect film's by the least movement, which also names any vacant site, and a distance from the defect is from the nearest of that site and its H. The O K edge is the absorption of X-rays by one O's 1s electron, in the dipole approximation, as the mean of three polarisations. The cell is made self-consistent, without spin, with a whole 1s electron or half of one taken from that O and from the cell, in the meta-GGA r²SCAN or LAK. With that density held, the empty levels are found at four special k-points. A line's energy is its level, plus the cost in total energy of the whole hole in the same functional, plus one constant for each method, which puts crystalline ZnO's highest peak at 537.6 eV, the median of seven published spectra, which span 1.1 eV. Lines are Gaussians, 1 eV wide at half height, and there are no vibrations or excitations of a second electron. Everything is for 528 to 548 eV. The edge is where the cross-section first reaches 0.25 Mb, the mean energy is weighted by it, and a peak is a maximum that stands out by 3% of the highest. An initial-state shift is the depth of r²SCAN's 1s level with no hole, less the mean in the perfect cell. For that, the levels of the half of the atoms that lie furthest from the defect are aligned with the perfect cell's. The O is the hydroxyl's, or at a vacancy the one within 4 Å whose level the vacancy changes most, up or down. It's compared with the O at the same site of the perfect film. A film's spectrum would be the mean over all its O. In, Ga and Zn count as bonded to O within 2.65, 2.35 and 2.5 Å, and to H within 2.45, 2.2 and 2.25, and H to O within 1.3.", "film's_making": "The film is modelled by 8 cubic, periodic and stoichiometric cells of 174 atoms, with no surface and no hydrogen of their own. A learned potential cooled each from a melt, at 10 K/ps from 1,900 to 700 K, at no pressure. r²SCAN relaxed the cells to zero pressure, though a cube keeps a shear stress of about 1 GPa, and aged them: it put a vacancy (neutral, and +2) or a proton at each O, or a hydride beside each metal atom, relaxed, undid that and relaxed again, and kept any form that was over 0.04 eV lower with no O–O or metal–metal bond. A wider search can still find lower ones. A sputtered or ALD film isn't made so, and its structure may differ.", "known_errors": "At three sites in r²SCAN with a whole hole, a 3×3×3 mesh in place of the four k-points changed the cross-section by 1% on average, and moved the edge and peaks by at most 0.1 eV, though a faint peak can come or go. No larger cell was tried, and no second code has repeated a spectrum.", "lab_check": "Six measured peaks of crystalline β-Ga₂O₃, In₂O₃ and Mg(OH)₂ were compared with our nearest ones. On the scale that we had fixed beforehand, from the highest peaks of ZnO and MgO, r²SCAN's with a whole hole were 1.0 eV off on average, or 30% of the peaks' spacing, which misses our bar of 15%. That matched different peaks of MgO, so after seeing the spectra we set the scale here on ZnO alone. On it the miss is 0.5 eV (15%) with a whole hole in either functional, which is no fresh test. Half a hole does as well on the oxides, but gives no separate first peak in the hydroxide. The heights weren't checked, and we found no measured spectrum of a film like these or of a defect.", "series": "O K edges: oxygen vacancies in amorphous In–Ga–Zn oxide (In:Ga:Zn = 1:4:1)", "cell": {"name": "cell 5, site 144", "atoms_with_no_defect": "In12 Ga48 Zn12 O102", "side_Å": 12.86, "film's_density_g/cm³": 5.53}, "charge": "0", "metals_about_the_vacant_site_in_the_perfect_film": "GaZn2", "atoms_within_4_Å_of_the_defect_or_described_below,_by_their_numbers_in_this_cell,_xyz_in_Å": "the vacant site: 0.00 0.00 0.00; Zn 68: -1.40 0.40 0.15; Ga 21: 0.66 1.08 1.19; Zn 71: -0.20 -1.91 0.02; O 117: 1.60 -2.33 0.45; O 147: -2.33 0.64 -1.56; O 74: -1.43 -2.06 -1.51; O 143: 2.37 0.70 1.69; O 168: 1.05 2.81 0.40; O 109: -2.76 0.24 1.45; O 166: -0.40 1.83 2.55; Ga 40: -1.61 -0.64 -2.65; O 155: 0.49 -0.91 3.01; O 127: 0.01 0.05 -3.29; O 108: -1.42 -2.73 1.47; O 139: -1.88 2.84 0.19; In 7: 2.47 -1.35 2.21; Zn 69: 3.23 -1.64 -0.93; O 103: 2.86 -0.46 -2.38; Ga 54: -2.37 2.44 -1.62; Ga 17: -1.02 -1.93 3.09; O 161: 0.90 -2.89 -2.34; Ga 20: -2.02 1.08 3.08; Ga 52: -0.41 3.89 0.51", "about_this_form": ["The film doesn't go back once this defect is undone, so its changes include a lasting rearrangement."], "O": "atom 161", "is": "the most changed O within 4 Å", "neighbours_(and_how_many_O_each_metal_has)": "Ga at 1.83 Å (4 O), Ga at 1.97 Å (5 O), In at 2.16 Å (5 O)", "from_the_defect_Å": 3.82, "in_the_perfect_film": "Ga at 1.85 Å (4 O), Zn at 1.97 Å (4 O), Ga at 2.09 Å (5 O), In at 2.21 Å (5 O)", "moved_from_there_Å": 0.13, "initial-state_shift_in_r²SCAN_eV": -0.2, "of_which_the_change_from_the_perfect_film_eV": -0.67, "absorption_in_the_perfect_film": {"cross-section_in_Mb_at_every_0.5_eV_from_528_eV": {"r²SCAN, whole hole": "0.00 0.00 0.00 0.00 0.00 0.00 0.00 0.01 0.05 0.15 0.33 0.58 0.83 1.07 1.22 1.21 1.16 1.13 0.92 0.73 0.62 0.61 0.66 0.72 0.73 0.65 0.55 0.46 0.43 0.43 0.44 0.41 0.37 0.32 0.30 0.33 0.36 0.35 0.33 0.32 0.32", "r²SCAN, half a hole": "0.00 0.00 0.00 0.00 0.00 0.00 0.01 0.04 0.10 0.21 0.32 0.42 0.57 0.88 1.22 1.23 1.14 1.13 1.11 1.08 0.99 0.88 0.80 0.85 0.90 0.86 0.73 0.63 0.57 0.56 0.56 0.52 0.44 0.40 0.41 0.42 0.41 0.39 0.37 0.38 0.39", "LAK, whole hole": "0.00 0.00 0.00 0.00 0.00 0.00 0.00 0.02 0.06 0.16 0.34 0.56 0.80 1.05 1.21 1.20 1.16 1.05 0.84 0.68 0.58 0.59 0.64 0.68 0.69 0.63 0.53 0.46 0.43 0.44 0.43 0.40 0.35 0.31 0.30 0.32 0.34 0.34 0.33 0.32 0.32"}, "peaks_in_eV_(and_Mb)": {"r²SCAN, whole hole": "535.2 (1.24), 539.8 (0.74), 546.1 (0.36)", "r²SCAN, half a hole": "535.2 (1.27), 540.1 (0.90)", "LAK, whole hole": "535.2 (1.22), 539.8 (0.70)"}, "edge_eV": {"r²SCAN, whole hole": 532.8, "r²SCAN, half a hole": 532.68, "LAK, whole hole": 532.78}, "mean_energy_eV": {"r²SCAN, whole hole": 538.76, "r²SCAN, half a hole": 539.14, "LAK, whole hole": 538.76}}, "absorption_with_the_defect": {"cross-section_in_Mb_at_every_0.5_eV_from_528_eV": {"r²SCAN, whole hole": "0.00 0.00 0.00 0.00 0.00 0.00 0.02 0.08 0.20 0.37 0.52 0.65 0.84 1.08 1.04 0.98 1.04 0.95 0.77 0.64 0.65 0.71 0.74 0.72 0.69 0.62 0.53 0.48 0.43 0.39 0.37 0.34 0.32 0.31 0.33 0.33 0.33 0.33 0.30 0.30 0.32", "r²SCAN, half a hole": "0.00 0.00 0.00 0.00 0.00 0.01 0.05 0.13 0.24 0.31 0.35 0.46 0.75 1.11 1.09 0.95 0.97 1.03 1.02 0.98 0.95 0.88 0.86 0.88 0.88 0.81 0.74 0.65 0.57 0.55 0.49 0.42 0.40 0.41 0.39 0.38 0.38 0.35 0.34 0.35 0.36", "LAK, whole hole": "0.00 0.00 0.00 0.00 0.00 0.00 0.03 0.08 0.20 0.35 0.50 0.61 0.81 1.07 1.05 1.00 0.98 0.88 0.73 0.61 0.63 0.69 0.71 0.69 0.66 0.60 0.52 0.47 0.43 0.40 0.37 0.34 0.31 0.31 0.32 0.32 0.33 0.32 0.29 0.30 0.31"}, "peaks_in_eV_(and_Mb)": {"r²SCAN, whole hole": "534.7 (1.11), 536.0 (1.04), 539.0 (0.74)", "r²SCAN, half a hole": "534.7 (1.16), 536.6 (1.04)", "LAK, whole hole": "534.7 (1.09), 538.9 (0.71)"}, "edge_eV": {"r²SCAN, whole hole": 532.17, "r²SCAN, half a hole": 532.04, "LAK, whole hole": 532.18}, "mean_energy_eV": {"r²SCAN, whole hole": 538.55, "r²SCAN, half a hole": 538.92, "LAK, whole hole": 538.57}}, "change_from_the_perfect_film_eV": {"edge": {"r²SCAN, whole hole": -0.63, "r²SCAN, half a hole": -0.64, "LAK, whole hole": -0.6}, "mean energy": {"r²SCAN, whole hole": -0.21, "r²SCAN, half a hole": -0.23, "LAK, whole hole": -0.18}}, "run_times": ["r²SCAN ground state, with core levels and field gradients, in VASP, 2 runs (173 to 174 atoms): 490 to 600 s each on 16 vCPUs (Intel Xeon).", "r²SCAN single point with a core hole, and its absorption at that density, in VASP, 2 runs (173 to 174 atoms): 1,766 to 1,970 s each on 16 vCPUs (AMD EPYC).", "r²SCAN single point with half a core hole, and its absorption at that density, in VASP, 2 runs (173 to 174 atoms): 2,124 to 2,334 s each on 16 vCPUs (AMD EPYC).", "LAK single point with a core hole, and its absorption at that density, in VASP, 2 runs (173 to 174 atoms): 2,210 to 3,093 s each on 16 vCPUs (AMD EPYC).", "LAK ground state, with core levels and field gradients, in VASP, 2 runs (173 to 174 atoms): 801 to 1,037 s each on 16 vCPUs (AMD EPYC, Intel Xeon)."]}